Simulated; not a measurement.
{"material": "amorphous Ga₂₃Ge₈Te₄₈Se₂₁", "family": "selector and phase-change alloys", "design": {"base": "Te", "second": "Ge", "second_percent": 8, "third": "Ga", "third_percent": 23, "fourth": "Se", "fourth_percent": 21}, "nominal_atomic_percent": {"Ga": 23.0, "Ge": 8.0, "Se": 21.0, "Te": 48.0}, "method": "One cell of this glass, which learned potentials quenched from the melt and DFT then relaxed. One cell's values scatter about the glass's. The melts were cooled under a load, which was chosen to bring six trial glasses near their measured densities. So fast a quench leaves more disorder than a real glass has, and the composition may really crystallise or unmix. VASP then calculated the cells in r²SCAN+rVV10 at one k-point, without spin. A cell counts as relaxed if no force is over 0.15 eV/Å. A learned potential proposes how the ions follow a strain or a field, and directions in which it slides are pinned. That can leave one cell's modulus a fifth too high. The moduli are Voigt's averages, an upper bound. Neighbours are counted within 0.4 Å of the sum of their covalent radii but not across four-membered rings, and their means are over the atoms. The mean bond length averages each kind of bond's median. The formation energy is from the elements' crystals and molecules, whose runs had their own cutoff and k-meshes, with no correction. The electrons' responses are plain r²SCAN's. The spectrum is of independent electrons on a finer mesh, with the empty bands raised by HSE06's shift. Tauc's line is fitted where α is 100,000 to 400,000 per cm. The index is at 1550 nm, from that spectrum alone. The index leaves out the defects' absorption, below the Tauc gap or under 0.25 eV in r²SCAN. A nearly gapless cell's index can be a fifth from the others'.", "check_against_measurements": {"summary": "Against measurements on chalcogenide films and glasses, this method's mean error, and its root-mean-square error in a change, were: density 3% low and 4% (32 cases, and 1 with no value); Young's modulus 14% low and 20% (32 cases); index 7% high and 11% (18 cases); dielectric constant κ 4% high and 24% (8 cases, and 2 with no value); Tauc gap 22% low and 29% (27 cases). Over amorphous materials of all sorts, they were 1% high and 2% for 50 bond lengths, and 1% high and 13% for 53 coordination numbers. Between like materials the Tauc gap did no better than predicting no change. There were too few cases to judge dielectric constant κ. No formation energy or thermal conductivity was compared.", "properties": {"density": {"bar": "met", "least_change_taken_as_resolved": "10%"}, "Young's modulus": {"bar": "missed, with an error in a change of 20%, against a bar of 13% and 44% for predicting no change", "least_change_taken_as_resolved": "22%"}, "refractive index": {"bar": "missed, with an error in a change of 11%, against a bar of 3.5% and 22% for predicting no change", "least_change_taken_as_resolved": "13%"}, "mean bond length": {"bar": "missed, with an error in a change of 2.7% among films, against a bar of 2% and 22% for predicting no change", "least_change_taken_as_resolved": "4%"}, "mean coordination number": {"bar": "missed, with an error in a change of 13% (15% among films), against a bar of 10% and 69% for predicting no change", "least_change_taken_as_resolved": "17%"}}, "failed": {"Tauc gap, between like materials": "an error in a change of 29%, against a bar of 9% and 24% for predicting no change"}}, "atoms_in_the_cell": {"Ga": 22, "Ge": 8, "Se": 21, "Te": 47}, "density_g_per_cm3": 5.294, "youngs_modulus_gpa": 25.291, "mean_coordination": 2.878, "mean_bond_length_angstrom": 2.606, "formation_energy_ev_per_atom": -0.235, "refractive_index": 3.942, "tauc_gap_ev": 0.834, "bulk_modulus_gpa": 20.679, "shear_modulus_gpa": 9.756, "hse06_gap_between_levels_at_gamma_ev": 0.569, "failures": ["It gave no response to a field. Its ε∞ was very uneven or far too large, as a level in the gap can make it, and is left out."], "structure_from_the_learned_potential": {"cubic_cell_side_angstrom": 14.511, "positions_angstrom": {"Ga": [[2.671, 13.177, 1.201], [1.637, 11.689, 9.832], [0.415, 1.576, 0.15], [7.543, 2.747, 10.858], [6.417, 1.11, 2.272], [3.075, 9.683, 3.32], [14.232, 12.589, 12.903], [1.86, 3.176, 9.771], [12.192, 4.089, 5.227], [14.231, 9.723, 5.061], [3.063, 7.378, 0.656], [12.462, 2.093, 2.572], [11.464, 7.841, 5.996], [5.637, 3.612, 4.866], [9.137, 11.216, 5.185], [1.956, 3.714, 5.569], [14.051, 0.176, 9.48], [9.884, 14.035, 2.725], [2.959, 10.206, 12.967], [3.1, 4.164, 13.733], [8.672, 10.361, 8.758], [14.037, 4.756, 12.459]], "Ge": [[3.728, 1.046, 7.607], [10.96, 6.698, 13.556], [8.424, 9.543, 12.141], [6.46, 7.421, 13.979], [0.475, 6.746, 3.672], [8.896, 9.312, 1.57], [8.999, 3.381, 3.501], [8.405, 6.365, 9.633]], "Se": [[3.81, 7.962, 12.961], [12.797, 8.088, 3.864], [1.028, 13.667, 11.149], [1.67, 9.102, 1.501], [14.302, 2.464, 8.848], [1.928, 4.732, 11.656], [0.318, 13.628, 0.557], [1.82, 5.331, 0.801], [3.764, 11.012, 10.698], [6.091, 1.238, 4.633], [11.213, 4.257, 2.92], [7.324, 9.997, 14.202], [7.846, 2.861, 1.496], [0.247, 2.549, 2.328], [14.427, 5.03, 5.6], [2.823, 1.711, 13.879], [3.233, 1.229, 9.917], [7.166, 7.697, 11.361], [0.47, 10.257, 12.923], [8.007, 11.424, 10.797], [9.402, 12.191, 7.367]], "Te": [[7.498, 13.216, 1.799], [5.25, 3.295, 7.544], [11.257, 2.561, 9.06], [8.571, 2.779, 8.456], [13.83, 13.136, 7.422], [13.134, 6.007, 10.324], [3.564, 4.643, 3.79], [11.181, 10.358, 0.542], [10.448, 5.133, 11.549], [14.144, 9.891, 10.14], [2.904, 4.816, 7.893], [14.339, 11.996, 3.748], [9.416, 1.121, 4.935], [6.793, 12.246, 4.363], [7.272, 13.969, 8.863], [6.55, 9.5, 7.261], [9.011, 8.64, 5.192], [6.269, 6.799, 7.627], [5.699, 4.466, 13.65], [8.275, 14.367, 13.02], [2.636, 12.282, 3.727], [11.078, 11.911, 3.601], [11.054, 9.155, 12.518], [11.452, 14.295, 9.971], [5.681, 9.437, 3.188], [12.236, 1.382, 5.182], [4.292, 12.141, 14.072], [9.035, 6.668, 0.804], [7.759, 5.097, 4.939], [11.671, 12.772, 12.444], [4.89, 13.197, 7.663], [1.844, 12.039, 7.301], [1.057, 7.531, 10.087], [5.681, 4.574, 10.902], [9.352, 2.568, 12.709], [4.319, 8.956, 9.087], [13.394, 2.232, 12.735], [12.756, 9.794, 7.224], [10.954, 5.464, 6.984], [6.147, 0.451, 11.363], [10.195, 8.333, 9.179], [1.977, 8.408, 5.398], [5.311, 6.902, 2.009], [3.712, 1.177, 1.774], [11.228, 0.645, 0.882], [13.365, 6.271, 14.503], [1.938, 1.13, 5.755]]}}, "structure_relaxed_by_dft": {"cubic_cell_side_angstrom": 14.525, "positions_angstrom": {"Ga": [[2.729, 13.096, 1.109], [1.646, 11.589, 9.775], [0.448, 1.44, 0.227], [7.667, 3.034, 10.964], [6.492, 1.018, 2.314], [3.209, 9.56, 3.254], [14.341, 12.596, 12.843], [1.887, 3.233, 9.76], [12.23, 4.049, 5.237], [14.462, 9.659, 5.08], [2.925, 7.205, 0.672], [12.465, 1.995, 2.634], [11.7, 7.771, 5.811], [5.756, 3.557, 4.864], [9.275, 11.148, 5.277], [2.013, 3.742, 5.534], [14.261, 0.16, 9.453], [9.841, 14.024, 2.795], [2.808, 10.088, 13.003], [2.991, 4.085, 13.682], [8.397, 10.76, 8.64], [13.911, 4.611, 12.518]], "Ge": [[3.845, 1.095, 7.7], [10.927, 6.902, 13.694], [8.371, 9.617, 12.072], [6.283, 7.504, 13.923], [0.624, 6.646, 3.614], [8.788, 9.374, 1.697], [9.038, 3.39, 3.527], [8.067, 6.663, 9.102]], "Se": [[3.723, 7.839, 13.018], [13.043, 8.074, 3.757], [1.207, 13.616, 11.106], [1.68, 9.045, 1.502], [14.408, 2.469, 8.794], [1.777, 4.789, 11.644], [0.345, 13.511, 0.553], [1.706, 5.142, 0.82], [3.663, 10.54, 10.647], [6.242, 1.164, 4.713], [11.262, 4.225, 2.917], [7.222, 9.906, 14.198], [7.809, 2.869, 1.555], [0.27, 2.332, 2.43], [14.486, 5.022, 5.575], [2.799, 1.61, 13.829], [3.355, 1.403, 10.014], [7.23, 7.601, 11.414], [0.345, 10.219, 12.866], [7.986, 11.623, 10.865], [9.56, 12.376, 7.301]], "Te": [[7.491, 13.11, 1.892], [5.336, 3.382, 7.55], [11.319, 2.41, 9.424], [8.806, 3.009, 8.591], [14.024, 13.152, 7.382], [12.658, 5.541, 10.386], [3.675, 4.44, 3.628], [11.061, 10.569, 0.773], [10.16, 5.564, 11.556], [13.989, 9.983, 10.014], [3.004, 4.868, 7.817], [0.028, 11.937, 3.783], [9.328, 1.119, 5.002], [6.783, 11.866, 4.426], [7.331, 14.4, 8.949], [6.13, 10.231, 7.232], [9.295, 8.573, 5.129], [6.186, 7.457, 7.341], [5.587, 4.43, 13.64], [8.323, 0.192, 13.278], [2.846, 12.186, 3.641], [11.178, 11.965, 3.65], [10.979, 9.341, 12.688], [11.642, 14.082, 9.871], [5.809, 9.113, 3.24], [12.215, 1.367, 5.269], [4.196, 12.12, 13.814], [9.02, 6.736, 0.924], [7.793, 5.161, 4.91], [11.768, 12.926, 12.406], [4.994, 13.271, 7.998], [1.998, 12.01, 7.271], [0.904, 7.577, 10.259], [5.685, 4.776, 10.91], [9.461, 2.872, 12.84], [3.345, 8.392, 9.228], [13.449, 2.071, 12.808], [12.871, 9.754, 7.177], [11.05, 5.535, 6.955], [6.309, 0.719, 11.483], [9.835, 8.624, 9.024], [2.164, 8.28, 5.359], [5.258, 6.692, 1.903], [3.763, 1.068, 1.696], [11.186, 0.597, 0.918], [13.354, 6.298, 14.459], [2.145, 1.159, 5.728]]}}, "run_times": ["melt and quench on a learned NEP in LAMMPS, and an anneal on PET-MAD-S 1.6, 6 runs (98 to 102 atoms): 1,112 to 1,339 s each on 4 vCPUs (AMD EPYC).", "r²SCAN+rVV10 relaxation in VASP, 6 runs (98 to 102 atoms): 444 to 1,373 s each on 16 vCPUs (AMD EPYC, Intel Xeon).", "r²SCAN response to a field in VASP, 3 runs (98 to 102 atoms): 1,761 to 3,009 s each on 16 vCPUs (AMD EPYC, Intel Xeon).", "r²SCAN+rVV10 force constants in VASP, 3 runs (98 to 102 atoms): 618 to 972 s each on 16 vCPUs (AMD EPYC, Intel Xeon).", "r²SCAN+rVV10 elastic constants in VASP, 6 runs (98 to 102 atoms): 760 to 1,311 s each on 16 vCPUs (AMD EPYC, Intel Xeon).", "HSE06 levels in VASP, 4 runs (98 to 102 atoms): 152 to 315 s each on 16 vCPUs (AMD EPYC, Intel Xeon).", "r²SCAN optical spectrum in VASP, 4 runs (98 to 102 atoms): 571 to 1,004 s each on 16 vCPUs (AMD EPYC).", "r²SCAN response to a field in VASP, with no result: 140 s on 16 vCPUs (AMD EPYC)."]}